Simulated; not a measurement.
{"formula": "Cu2CrF6", "space_group": "Pnnm", "property": "electric field gradients and quadrupole couplings", "method": {"name": "r²SCAN+U (U = 3 eV on Cu and 1 eV on Cr)", "program": "dft", "known_error": "In our tests on 74 crystals, none a known magnet or with a U, 83 quadrupole couplings lay typically 10% from the measured ones, but small ones can be far off, and in four salts with nearly degenerate d orbitals Fe's Mössbauer splittings were mostly 1.6 to 3 times too large."}, "notes": ["The gradients are for atoms at rest. Vzz is the tensor's principal value of largest size. A coupling is the size of eQVzz/h, for the isotope's tabulated quadrupole moment Q (Stone, IAEA, INDC(NDS)-0833, 2021). A site's number counts its element's sites in the structure's order.", "The gradients are those of the magnetic state, whose order, uneven filling of the orbitals or slight distortion can give a site a gradient or an asymmetry that the structure's symmetry forbids. Where it makes a site's atoms differ, the largest is given. An NQR line leaves out the hyperfine field of that order, which would split it.", "The remaining notes are on the crystal's structure and ground state.", "r²SCAN+U can choose the wrong magnetic order, or give one to a crystal that really has none."], "caution": "Some of these results are doubtful; see the notes after them.", "values": {"sites": {"Cu": {"Vzz_1e21_V_per_m2": -11.0, "asymmetry": 0.07, "Vzz_axis": "at 84° to its shortest bond (to F)", "isotope": "63Cu", "quadrupole_coupling_size_MHz": 58.3, "highest_NQR_line_MHz": 29.1}, "Cr": {"Vzz_1e21_V_per_m2": 1.6, "asymmetry": 0.23, "isotope": "53Cr", "quadrupole_coupling_size_MHz": 5.81, "highest_NQR_line_MHz": 2.93}, "F1": {"Vzz_1e21_V_per_m2": -6.89, "asymmetry": 0.37}, "F2": {"Vzz_1e21_V_per_m2": 9.57, "asymmetry": 0.79}}}, "structure": {"cell": {"a": 4.821, "b": 5.48, "c": 8.614}, "sites": [["Cu", "4e", 0, 0, 0.1891], ["Cr", "2c", 0, 0.5, 0], ["F", "4g", 0.1766, 0.1833, 0], ["F", "8h", 0.234, 0.6343, 0.1577]], "relaxed_in": "r²SCAN+U (U = 3 eV on Cu and 1 eV on Cr)", "starting_structure": "a calculated one from the Alexandria database"}, "ground_state": {"method": "r²SCAN+U", "program": "dft", "energy_above_hull_meV_per_atom": 75, "magnetic_order": "ferrimagnetic", "kind_of_order_is_decided_in_this_method": false}, "notes_on_the_results": {"notes": ["Among the atoms of Cu, Vzz lies along 2 different directions.", "By Löwdin's projections, Cu's d orbitals hold 9.54 electrons, and dxy + dx²−y² − (dxz + dyz)/2 − dz² is −0.42, with z along the axis of Vzz. These counts move charge from anions to cations, so they compare only between sites with like neighbours, and to about 0.03 electron. A positive imbalance makes Vzz more positive, but uneven p orbitals, which aren't counted, often outweigh it.", "At Cr, F1 and F2, a coarser mesh of k-points may change the gradient by up to a quarter, or by 0.04 × 10²¹ V/m² where it is small.", "The remaining notes are on the crystal's structure and ground state.", "The lowest calculated mixture of competing phases rests on the fitted energy of Cu, with which that metal's compounds are usually off by 0.1 eV for each of its atoms, and seldom by over 0.3. Alloys and other metal-rich compounds of Cu are left out in r²SCAN+U, and one of them might lower the mixture.", "The magnetic order is undecided, since the lowest states are too close to rank with confidence.", "The electrons with a U may settle in several states, and this is the lowest that a search found in this cell.", "The crystal comes out as a metal with its U, which suits insulators: a U favours moments, and an order of charges or orbitals that would open a gap can be missed."]}, "run_times": {"this_property": ["r²SCAN+U single point with electric field gradients, 2 runs (18 atoms, spin-polarised): 31 s (392 k-points) and 77 s (864 k-points) on 16 vCPUs (AMD EPYC).", "r²SCAN+U single point (18 atoms, 360 k-points, spin-polarised): 47 s on 16 vCPUs (AMD EPYC).", "Together these used 41 vCPU-minutes."]}}